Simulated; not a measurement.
{"formula": "Re2O7", "space_group": "P2_12_12_1", "property": "relaxed structure and ground state", "method": {"name": "PBE", "program": "dft", "in_general": "The crystal is relaxed with density functional theory in a plane-wave PAW code, using PBE, a GGA functional, with spin. DFT starts from a learned potential's guess (PET-MAD or PET-OMat) where that lies near the starting structure, and from the starting structure too where the guess goes far. A few collinear magnetic orders are tried wherever a moment survives, and the relaxation keeps the starting symmetry unless such an order lowers it. All this is at 0 K, for perfectly ordered crystals, without zero-point energy, spin–orbit coupling, a Hubbard U or long-range dispersion forces."}, "values": {"volume_Å3_per_atom": 17.12, "density_g_per_cm3": 5.22, "formation_energy_eV_per_atom": -1.568, "band_gap_eV": 2.87, "least_direct_gap_eV": 2.87, "magnetic_order": "none"}, "structure": {"cell": {"a": 5.632, "b": 13.136, "c": 16.662}, "sites": [["Re", "4a", 0.0468, 0.2355, 0.149], ["Re", "4a", 0.047, 0.4611, 0.8516], ["Re", "4a", 0.1843, 0.0224, 0.8577], ["Re", "4a", 0.1894, 0.7959, 0.1424], ["O", "4a", -0.0125, 0.2613, 0.273], ["O", "4a", -0.0114, 0.4875, 0.7277], ["O", "4a", -0.0098, 0.2137, 0.0501], ["O", "4a", -0.0098, 0.4381, 0.9504], ["O", "4a", 0.0414, 0.7702, 0.0556], ["O", "4a", 0.0306, 0.9986, 0.9438], ["O", "4a", 0.0566, 0.2748, 0.6436], ["O", "4a", 0.0635, 0.0495, 0.359], ["O", "4a", 0.2286, 0.0731, 0.6469], ["O", "4a", 0.2302, 0.8472, 0.3521], ["O", "4a", 0.2526, 0.4414, 0.3553], ["O", "4a", 0.2681, 0.6432, 0.326], ["O", "4a", 0.2681, 0.8691, 0.6739], ["O", "4a", 0.2469, 0.3331, 0.1462]], "relaxed_in": "PBE", "starting_structure": "a measured one from the Crystallography Open Database", "before_relaxation": {"space_group": "P2_12_12_1", "cell": {"a": 5.448, "b": 12.508, "c": 15.196}, "sites": [["Re", "4a", 0.0629, 0.2326, 0.1363], ["Re", "4a", 0.0656, 0.4749, 0.8697], ["Re", "4a", 0.1745, 0.0262, 0.8573], ["Re", "4a", 0.192, 0.7803, 0.1365], ["O", "4a", 0.011, 0.2522, 0.2725], ["O", "4a", 0.013, 0.5006, 0.7349], ["O", "4a", 0.017, 0.2157, 0.0273], ["O", "4a", 0.019, 0.4482, 0.9747], ["O", "4a", 0.033, 0.7372, 0.0437], ["O", "4a", 0.037, 0.9853, 0.9504], ["O", "4a", 0.042, 0.2904, 0.65], ["O", "4a", 0.079, 0.052, 0.3421], ["O", "4a", 0.217, 0.0837, 0.6313], ["O", "4a", 0.231, 0.8386, 0.3622], ["O", "4a", 0.234, 0.4191, 0.3822], ["O", "4a", 0.238, 0.6261, 0.3375], ["O", "4a", 0.245, 0.8753, 0.6628], ["O", "4a", 0.25, 0.3394, 0.1359]]}}, "measured": ["Measured at an unlisted temperature: a = 5.448 Å, b = 12.508 Å and c = 15.196 Å (Krebs et al., Inorganic Chemistry 8, 436, 1969; COD 4343785). The relaxed volume is 19.0% larger. In the measured cell, the relaxed fractional coordinates put the farthest atom 0.51 Å from its measured place. One Re atom's 4 nearest O in the measured crystal lie at a mean of 1.79 Å, and in the relaxed one the same atoms lie at a mean of 1.83 Å. Either the calculation or the measurement may be at fault, since published coordinates are often much less sure than the cell."], "notes_on_the_results": {"notes": ["Relaxed Re₂O₇: space group P2_12_12_1, 72 atoms in the primitive cell, 17.12 Å³ per atom, 5.22 g/cm³", "Neighbours: Re1 and Re2 have 6 O (3 at 1.70 to 1.77 and 3 at 2.12 to 2.19 Å) [ReO₆ octahedron, uneven bonds, angles 77 to 103°]. Re3 and Re4 have 4 O at 1.70 to 1.78 Å [ReO₄ tetrahedron]. O1, O2, O9, O10, O12 and O13 have 2 Re (1 at 1.77 to 1.78 and 1 at 2.12 to 2.19 Å) (148 to 155° apart). O3, O4, O5, O6, O7, O8, O11 and O14 have 1 Re at 1.70 to 1.71 Å. The shortest Re–Re distance is 3.78 Å.", "The strongest bonds, judged by their lengths, form layers, and the shortest contact between those is O–O at 3.24 Å.", "DFT ends in this structure from a learned potential's guess, which lay near the starting structure.", "Formation energy: −1.568 eV per atom, from hcp Re (space group P6_3/mmc) and O₂ molecules.", "Magnetism: no moments survive from a start with parallel spins.", "Band gap (PBE): 2.87 eV, direct, at Γ."]}, "run_times": {"this_calculation": ["The learned potential PET-MAD, first guess at the structure, which DFT may not use (72 atoms): 17 s on 4 vCPUs (Intel Xeon).", "PBE single point (72 atoms, 12 k-points, spin-polarised): 83 s on 16 vCPUs (Intel Xeon).", "PBE relaxation, 3 runs (72 atoms): from 22 s (8 k-points, 2 steps) to 2.0 min (12 k-points, 13 steps) on 16 vCPUs (AMD EPYC), summing to 3.3 min.", "PBE single point with band energies, 2 runs (72 atoms, 8 k-points): 21 s (bands at 4 k-points) and 98 s (bands at 26 k-points) on 16 vCPUs.", "Together these used 1.8 vCPU-hours."]}}